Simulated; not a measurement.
{"formula": "Zr4As3P", "space_group": "P-3m1", "property": "electric field gradients and quadrupole couplings", "method": {"name": "r²SCAN", "program": "dft", "known_error": "In our tests on 74 crystals, 83 quadrupole couplings of various elements lay typically 10% from the measured ones, and within 25% four times in five, though small ones can be far off."}, "notes": ["The gradients are for atoms at rest. Vzz is the tensor's principal value of largest size. A coupling is the size of eQVzz/h, for the isotope's tabulated quadrupole moment Q (Stone, IAEA, INDC(NDS)-0833, 2021). A site's number counts its element's sites in the structure's order."], "caution": "Some of these results are doubtful; see the notes after them.", "structure": {"cell": {"a": 3.793, "c": 12.826}, "sites": [["Zr", "2d", "1/3", "2/3", 0.1192], ["Zr", "2d", "1/3", "2/3", 0.3905], ["As", "1a", 0, 0, 0], ["As", "2d", "1/3", "2/3", 0.7467], ["P", "1b", 0, 0, 0.5]], "relaxed_in": "r²SCAN", "starting_structure": "a calculated one from the Open Quantum Materials Database"}, "values": {"sites": {"Zr1": {"Vzz_1e21_V_per_m2": -2.86, "asymmetry": 0.0, "isotope": "91Zr", "quadrupole_coupling_size_MHz": 12.2, "highest_NQR_line_MHz": 3.65}, "Zr2": {"Vzz_1e21_V_per_m2": -3.1, "asymmetry": 0.0, "isotope": "91Zr", "quadrupole_coupling_size_MHz": 13.2, "highest_NQR_line_MHz": 3.95}, "As1": {"Vzz_1e21_V_per_m2": 2.18, "asymmetry": 0.0, "Vzz_axis": "along c", "isotope": "75As", "quadrupole_coupling_size_MHz": 16.4, "highest_NQR_line_MHz": 8.18}, "As2": {"Vzz_1e21_V_per_m2": -0.75, "asymmetry": 0.0, "Vzz_axis": "along c", "isotope": "75As", "quadrupole_coupling_size_MHz": 5.66, "highest_NQR_line_MHz": 2.83}, "P": {"Vzz_1e21_V_per_m2": 0.77, "asymmetry": 0.0}}}, "ground_state": {"method": "r²SCAN", "program": "dft", "energy_above_hull_meV_per_atom": 1, "magnetic_order": "none"}, "notes_on_the_results": {"notes": ["By Löwdin's projections, As1's p orbital along the axis of Vzz holds 1.29 electrons, and the two across it 1.30 each on average; As2's p orbital along the axis of Vzz holds 1.32 electrons, and the two across it 1.29 each on average. These counts move charge from anions to cations, so they compare only between sites with like neighbours, and to about 0.03 electron. In our tests an imbalance of under 0.2 electron followed the gradient poorly.", "At Zr1, Zr2 and P, a coarser mesh of k-points may change the gradient by up to a quarter, or by 0.04 × 10²¹ V/m² where it is small."]}, "run_times": {"this_property": ["r²SCAN single point with electric field gradients, 2 runs (8 atoms): 8 s (1,445 k-points) and 17 s (3,388 k-points) on 16 vCPUs (AMD EPYC).", "r²SCAN single point (8 atoms, 676 k-points): 25 s on 4 vCPUs (AMD EPYC).", "Together these used 8.3 vCPU-minutes."]}}